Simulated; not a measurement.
{"formula": "HgCdTeS", "space_group": "R3m", "property": "Seebeck coefficient against doping and temperature", "of": {"carriers": "holes"}, "method": {"name": "Boltzmann equation at a constant relaxation time, on r²SCAN's bands with spin–orbit coupling and without rVV10", "program": "The DFT code and BoltzTraP2 26.3.1", "known_error": "In our tests on six undoped semimetals at 300 K, it had the wrong sign in four, and missed the measured coefficients by 9 to 177 μV/K. In later tests with the DFT code on ScAs and WSi₂, whose bands overlap by over 1 eV, it had the right signs, and missed their small coefficients by up to 7 μV/K. In our tests on 18 doped crystals with gaps under 1 eV in r²SCAN, it missed 76 measured coefficients by 24 μV/K in the median, and nine in ten by under 100."}, "notes": ["BoltzTraP2 interpolated the bands from 173 k-points that symmetry leaves distinct, and misses further points near the edges by about 1 meV.", "Each mass is that of one parabolic band with as many holes and the same conductivity or Seebeck coefficient. Those are of the holes alone, and count the undoped crystal's own among them.", "While one sign of carrier conducts, the coefficient depends on how the relaxation time changes with energy, and not on its length. The second set of values has scattering in proportion to the density of states, which in doped crystals missed measurements by more, nearly always falling short, and sometimes had the wrong sign.", "Doping only moves the Fermi level in the static crystal's bands, which is crude at 10²¹ per cm³. Phonon drag and polarons are left out, and whether the crystal can be so doped or so heated isn't calculated."], "caution": "Some of these results are doubtful; see the notes after them.", "structure": {"cell": {"a": 4.377, "c": 21.51}, "sites": [["Hg", "3a", 0, 0, 0], ["Cd", "3a", 0, 0, 0.482], ["Te", "3a", 0, 0, 0.6137], ["S", "3a", 0, 0, 0.1185]], "relaxed_in": "r²SCAN+rVV10", "starting_structure": "a calculated one from the Alexandria database"}, "values": {"net_doping_per_cm3": [1e+18, 1e+19, 1e+20, 1e+21], "seebeck_coefficient_microvolt_per_K": {"300 K": [46, 144, 64, 22], "600 K": [2, 64, 114, 46], "900 K": [-17, 13, 127, 70]}, "seebeck_coefficient_with_scattering_by_density_of_states_microvolt_per_K": {"300 K": [-34, 25, 16, 7], "600 K": [-83, -66, 15, 14], "900 K": [-87, -86, -28, 20]}, "seebeck_coefficient_by_axis_microvolt_per_K": {"a": {"300 K": [59, 149, 67, 22], "600 K": [29, 89, 120, 46], "900 K": [16, 46, 140, 70]}, "c": {"300 K": [-27, 112, 36, 43], "600 K": [-117, -70, 44, 69], "900 K": [-144, -136, -19, 84]}}, "conductivity_over_relaxation_time_1e18_per_ohm_m_s": {"300 K": [0.76, 1.4, 7.6, 30], "600 K": [2.1, 2.2, 6.6, 30], "900 K": [3.7, 3.7, 6.2, 30]}, "conductivity_over_relaxation_time_by_axis_1e18_per_ohm_m_s": {"a": {"300 K": [0.96, 1.8, 10, 44], "600 K": [2.6, 2.8, 9.1, 44], "900 K": [4.5, 4.5, 8.5, 44]}, "c": {"300 K": [0.34, 0.51, 2.1, 2.0], "600 K": [1.2, 1.0, 1.6, 2.0], "900 K": [2.3, 2.0, 1.5, 2.2]}}, "undoped_seebeck_coefficient_microvolt_per_K": {"300 K": 16, "600 K": -5, "900 K": -20}, "undoped_seebeck_coefficient_with_scattering_by_density_of_states_microvolt_per_K": {"300 K": -47, "600 K": -85, "900 K": -87}, "undoped_seebeck_coefficient_by_axis_microvolt_per_K": {"a": {"300 K": 30, "600 K": 22, "900 K": 13}, "c": {"300 K": -59, "600 K": -121, "900 K": -145}}, "undoped_conductivity_over_relaxation_time_1e18_per_ohm_m_s": {"300 K": 0.74, "600 K": 2.1, "900 K": 3.8}, "undoped_conductivity_over_relaxation_time_by_axis_1e18_per_ohm_m_s": {"a": {"300 K": 0.94, "600 K": 2.6, "900 K": 4.5}, "c": {"300 K": 0.34, "600 K": 1.2, "900 K": 2.3}}, "undoped_carriers_of_each_sign_per_cm3": {"300 K": 2.6e+18, "600 K": 9.7e+18, "900 K": 2e+19}, "fermi_level_below_the_valence_band_top_eV": {"300 K": [0.0, 0.04, 0.16, 0.47], "600 K": [-0.02, 0.01, 0.13, 0.47], "900 K": [-0.05, -0.03, 0.1, 0.45]}, "conductivity_mass_in_electron_masses": {"300 K": [0.21, 0.23, 0.37, 0.95], "600 K": [0.32, 0.33, 0.44, 0.94], "900 K": [0.44, 0.45, 0.52, 0.94]}, "seebeck_mass_in_electron_masses": {"300 K": [0.34, 0.38, 0.47, 0.74], "600 K": [0.45, 0.45, 0.5, 0.78], "900 K": [0.5, 0.51, 0.53, 0.8]}, "highest_power_factor_over_relaxation_time_1e10_W_per_m_K2_s": {"300 K": 4.2, "600 K": 8.6, "900 K": 15}, "doping_at_that_power_factor_per_cm3": {"300 K": 3e+19, "600 K": 1e+20, "900 K": 1e+21}, "seebeck_coefficient_at_that_power_factor_microvolt_per_K": {"300 K": 111, "600 K": 114, "900 K": 70}, "with_a_coefficient_of_at_least_100_microvolt_per_K": {"highest_power_factor_over_relaxation_time_1e10_W_per_m_K2_s": {"900 K": 14}, "doping_at_that_power_factor_per_cm3": {"900 K": 3e+20}, "seebeck_coefficient_at_that_power_factor_microvolt_per_K": {"900 K": 104}}, "gap_of_these_bands_eV": 0.0}, "ground_state": {"method": "r²SCAN+rVV10", "program": "dft", "energy_above_hull_meV_per_atom": 85, "magnetic_order": "none"}, "notes_on_the_results": {"notes": ["The undoped crystal's own electrons and holes change the coefficient by 10 μV/K or more up to 10¹⁹ per cm³ at 300 K, up to 10¹⁹ at 600 K and up to 10²⁰ at 900 K, and the second set's often at heavier doping and lower temperature too. Those values, of which some even have their sign reversed, hang on the gap, and on giving electrons and holes the same relaxation time. r²SCAN can close a real gap. HSE06 gives these bands a gap of 0.04 eV.", "The bands have next to no gap or overlap, against a gap or overlap of under 0.05 eV without spin–orbit coupling. A narrow gap or an overlap can change much with the method, and these results with it.", "Within 0.3 eV of their top, the valence bands have maxima at a point near k = (0, 0, 0.38) (2 valleys). Here k is in the reciprocal axes of the conventional cell. Valleys with a barrier of under 15 meV between them count as one.", "If the real crystal has a gap, even HSE06 may leave it too narrow or closed, since the structure was relaxed without one, which can move the bonds that set it.", "The undoped values hang on the gap, and the coefficient above all on the assumption that electrons and holes have the same relaxation time. At 300 K the two sets disagree even in its sign, so the bands alone don't settle it.", "The values without an axis are for grains of all orientations side by side. It can conduct under 5% as well along c as it does at best, so the coefficient there is of little use, and a few carriers of the other sign can set it.", "The highest power factor is sought among the dopings of 10¹⁷ to 10²¹ per cm³ that give the coefficient the carriers' own sign, and leave the Fermi level within 0.5 eV of the gap. At 900 K it is still rising at one of those limits. At 900 K its coefficient is under 100 μV/K in size, so the carriers' own conduction of heat would leave a poor thermoelectric.", "The remaining notes are on the crystal's structure and ground state.", "The ground state's bands, in r²SCAN+rVV10, touch or overlap only slightly, and that functional can close a real gap."]}, "run_times": {"this_property": ["r²SCAN single point, 2 runs (4 atoms): 4 s (108 k-points) and 26 s (2,048 k-points) on 4 vCPUs.", "r²SCAN single point with band energies, 3 runs (4 atoms, 392 k-points): from 9 s (bands at 3 k-points) to 36 s (bands at 663 k-points) on 4 vCPUs (AMD EPYC), summing to 62 s.", "r²SCAN+SOC single point with band energies, 4 runs (4 atoms, 500 k-points): from 12 s (bands at 25 k-points) to 17 s (bands at 56 k-points) on 16 vCPUs (AMD EPYC), summing to 61 s.", "BoltzTraP2, band interpolation and Boltzmann transport (4 atoms, 8 bands, 173 irreducible k-points): 16 s on 4 vCPUs (AMD EPYC).", "BoltzTraP2, band interpolation and search for valleys (4 atoms, 8 bands, 173 irreducible k-points): 13 s on 4 vCPUs (AMD EPYC).", "Together these used 24 vCPU-minutes."]}}